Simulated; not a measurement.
{"formula": "ScNi2IrB", "space_group": "P4/mmm", "property": "magnetic moments under pressure", "method": {"name": "r²SCAN, from cells of slightly less and more volume with the shape and atoms relaxed, at 0 K", "program": "dft", "known_error": "In our tests of r²SCAN on three strongly magnetic metals, the net moment's fall with pressure was within 12% of the measured one in two of them, but three times too small in YFe₂, and in 29 crystals whose d ln m/d ln V was 1 or more, another meta-GGA found no magnetic order in half, and typically differed by a factor of two in the rest."}, "notes": ["The values leave out spin–orbit coupling."], "caution": "The crystal's structure or ground state is in some doubt; see the notes after the results.", "structure": {"cell": {"a": 3.929, "c": 4.06}, "sites": [["Sc", "1a", 0, 0, 0], ["Ni", "2e", 0, 0.5, 0.5], ["Ir", "1c", 0.5, 0.5, 0], ["B", "1d", 0.5, 0.5, 0.5]], "relaxed_in": "r²SCAN", "starting_structure": "a calculated one from the Alexandria database"}, "values": {"log_moment_slope_with_log_volume": 3.95, "hydrostatic_bulk_modulus_GPa": 195}, "ground_state": {"method": "r²SCAN", "program": "dft", "energy_above_hull_meV_per_atom": 99, "magnetic_order": "antiferromagnetic"}, "notes_on_the_results": {"notes": ["With 2% less and more volume (steps of 0.02 in ln V), and the shape and atoms relaxed, in the same magnetic order, the pressure changes by +4.08 and −3.74 GPa, which is a bulk modulus of 195 GPa. Each 1% of volume changes a by 0.37% and c by 0.26%.", "The integral of the spin density's size, which is 0.18 μB per atom, changes by −8.15% when squeezed and by +7.65% when stretched, so d ln m/d ln V is 3.95.", "The remaining notes are on the crystal's structure and ground state.", "Only some starts reach its moments, and DFT often gives such a metal moments that the real one lacks, so this one's may not be real."]}, "run_times": {"this_property": ["r²SCAN relaxation in a fixed cell, 5 runs (5 atoms, 1,296 k-points, spin-polarised, 1 step): 5 to 18 s each on 16 vCPUs, summing to 64 s."]}}